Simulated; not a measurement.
{"formula": "K2Cu3PdF12", "space_group": "C2", "property": "altermagnetism and spin splitting", "method": {"name": "r²SCAN+U (U = 3 eV on Cu)", "program": "dft", "known_error": "Its classing of a given order agreed with a second analysis for all 137 antiferromagnets in our tests, so it is as sure as the calculated order and structure."}, "notes": ["These values belong to the calculated collinear order, which may well not be the real one, and another order would have others.", "The remaining notes are on the crystal's structure and ground state.", "In our tests on five chlorides and bromides, the gap in r²SCAN with a U was up to 1.5 eV too narrow. We have tested no fluoride, whose gap may be several eV too narrow.", "r²SCAN+U can choose the wrong magnetic order, or give one to a crystal that really has none.", "Where Cu is beyond divalent, the gap and the moments can be false: r²SCAN with a U gave both to LaCuO₃, whose films are paramagnetic metals (Wang et al., arXiv:2504.07369, 2025)."], "values": {"is_altermagnet": false, "largest_spin_moment_within_a_sphere_μB": 0.8}, "structure": {"cell": {"a": 12.058, "b": 6.96, "c": 7.71, "beta": 121.23}, "sites": [["K", "4c", 0.0925, 0, 0.304], ["Cu", "2a", 0, 0.541, 0], ["Cu", "4c", 0.248, 0.2984, 0.001], ["Pd", "2b", 0, 0.5606, 0.5], ["F", "4c", 0.0804, 0.5655, 0.3407], ["F", "4c", 0.1162, 0.7626, 0.6605], ["F", "4c", 0.1197, 0.3633, 0.6657], ["F", "4c", 0.1213, 0.7441, 0.0606], ["F", "4c", 0.1243, 0.3422, 0.079], ["F", "4c", 0.1768, 0.0479, 0.9297]], "relaxed_in": "r²SCAN+U (U = 3 eV on Cu)", "starting_structure": "a calculated one from the Alexandria database"}, "ground_state": {"method": "r²SCAN+U", "program": "dft", "energy_above_hull_meV_per_atom": 38, "magnetic_order": "antiferromagnetic"}, "notes_on_the_results": {"notes": ["In the calculated order, spins are parallel out to 3.43 Å, and opposed in all of the Cu2–Cu2 pairs at 3.48 Å and in all of the Cu1–Cu2 pairs at 3.53 Å. An element's sites are numbered as they come in the structure. The real crystal's pattern can be another.", "It isn't an altermagnet, since a translation takes one spin's atoms to the other's, which makes the two spins' bands the same at every k-point. None of the orders that were searched is one.", "The remaining notes are on the crystal's structure and ground state.", "The crystal's relaxation began in space group R-3m with 18 atoms in the primitive cell, and didn't keep that symmetry."]}}